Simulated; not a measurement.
{"formula": "Ti3PtGa2", "space_group": "P4/mmm", "property": "Bader charges", "method": {"name": "r²SCAN, with Bader's analysis of the density", "program": "our DFT code", "known_error": "In our tests on over 100 crystals, our DFT code's and VASP's mean charges of an element differed by 0.01 e in the median, and by about 0.3 e at most, in perchlorates, where our DFT code's match a calculation with all the electrons."}, "notes": ["Sites are numbered by element in the order of the structure's list, and are given only where an element's atoms differ by 0.05 e or more.", "A Bader charge is not an oxidation state: in a salt it's usually smaller, and in an alloy it also counts how the atoms share the space.", "Our own script averages the atoms' charges, and gives any maximum of the density on a bond between two like atoms of a non-metal or metalloid to those atoms.", "Electrons between the atoms, as in an electride, count as an atom's unless the density has a maximum there.", "The values leave out spin–orbit coupling.", "The remaining notes are on the crystal's structure and ground state.", "r²SCAN can give a metal moments that are too large, or that the real one lacks, and can choose the wrong order."], "values": {"mean_charges_e": {"Ti": 1.14, "Pt": -1.43, "Ga": -0.99}, "charges_of_unlike_sites_e": {"Ti1": 0.95, "Ti2": 1.23}, "mean_basin_volumes_Å3": {"Ti": 11.2, "Pt": 20.9, "Ga": 19.3}}, "structure": {"cell": {"a": 2.81, "c": 11.774}, "sites": [["Ti", "1a", 0, 0, 0], ["Ti", "2g", 0, 0, 0.336], ["Pt", "1d", 0.5, 0.5, 0.5], ["Ga", "2h", 0.5, 0.5, 0.1673]], "relaxed_in": "r²SCAN", "starting_structure": "a calculated one from the Alexandria database"}, "ground_state": {"method": "r²SCAN", "program": "our DFT code", "energy_above_hull_meV_per_atom": 19, "magnetic_order": "antiferromagnetic"}, "run_times": {"this_property": ["Our DFT code, r²SCAN single point with Bader charges (12 atoms, 1,024 k-points, spin-polarised): 57 s on 16 vCPUs (AMD EPYC)."]}}